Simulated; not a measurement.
{"formula": "KSbBr6", "space_group": "P4_2/m", "property": "refractive index and optical absorption", "method": {"name": "r²SCAN+rVV10 by independent particles, moved to HSE06's gap, without excitons, local fields, phonons or spin–orbit coupling", "program": "dft", "known_error": "In our tests on 54 crystals with direct gaps over 1.2 eV, it missed the refractive index measured below the gap by 3% on average, while Abbe numbers were about a quarter too high, and absorption near the edge was often only half the measured."}, "notes": ["If p, d or f levels of Sb form a band edge, spin–orbit coupling mixes them, which can brighten a weak or forbidden transition, though not one that parity forbids.", "The onsets share the error of HSE06's gap. In our tests on 31 oxides and halides of Zn, Cd, Ga, In, Ge, Sn or Sb, HSE06's gap was nearly always narrower than the measured one, by 0.55 eV on average.", "The remaining notes are on the crystal's structure and ground state.", "The gap of a halide in r²SCAN+rVV10 is typically 25 to 35% too narrow, by our tests."], "caution": "Some of these results are doubtful; see the notes after them.", "structure": {"cell": {"a": 6.947, "c": 11.487}, "sites": [["K", "2e", 0, 0, 0.25], ["Sb", "2c", 0, 0.5, 0], ["Br", "4j", 0.1992, 0.1835, 0], ["Br", "8k", 0.2321, 0.6283, 0.157]], "relaxed_in": "r²SCAN+rVV10", "starting_structure": "a calculated one, made by putting other elements into a structure from the Materials Project or the Crystallography Open Database and relaxing it with the learned potential PET-OMat"}, "values": {"refractive_index_at_long_wavelengths": 1.99, "electronic_permittivity": 3.96, "refractive_index_at_589_nm": 2.23, "refractive_index_at_589_nm_by_polarisation": {"across c": 2.21, "along c": 2.26}, "birefringence_at_long_wavelengths": 0.026, "birefringence_at_589_nm": 0.048, "abbe_number": null, "onset_of_direct_absorption_at_1_per_μm_eV": 2.31, "onset_above_band_gap_eV": 0.25, "onset_of_direct_absorption_at_10_per_μm_eV": 2.44, "direct_absorption_at_589_nm_per_μm": 0, "efficiency_of_an_ideal_solar_cell_0.5_μm_thick_by_direct_absorption_percent": 14.7}, "ground_state": {"method": "r²SCAN+rVV10", "program": "dft", "energy_above_hull_meV_per_atom": 10, "magnetic_order": "none"}, "notes_on_the_results": {"notes": ["Every transition is moved up by 0.72 eV, which makes the least direct gap 2.09 eV, as in HSE06. The band gap in HSE06 is 2.05 eV, and without phonons nothing is absorbed between the two.", "The transition across r²SCAN+rVV10's least direct gap, at Γ, is forbidden or nearly so: its Kane energy 2|p|²/m is under 0.01 eV. The first transition at that point whose mean Kane energy is 1 eV or more lies 0.38 eV higher.", "The polarisations' onsets lie close together: their spread, from where one reaches 1 per μm to where all do, is 0.03 eV.", "Up to 9 eV, the mean ε₂, smoothed by 0.1 eV, has peaks of 3.3 at 2.9 eV, 9.4 at 6.2 eV and 5.5 at 7.2 eV.", "The mean index rises by 0.0003 from 656 to 486 nm, for an Abbe number of 4682.9, which doesn't count, since the crystal absorbs at or near those wavelengths.", "Sunlight (AM1.5G) offers 13.4 mA/cm² above the band gap of 2.05 eV, of which a film 500 nm thick on a mirror, with no reflection at its front, absorbs 9.1. With only the radiative loss of a perfect absorber with that gap, a film's efficiency would be 14.7%.", "Spin–orbit coupling, which is left out, narrows the least direct gap by 0.07 eV, and may move the onsets by as much.", "The remaining notes are on the crystal's structure and ground state.", "The crystal lies 10 meV per atom above another structure of this formula, one from Alexandria in space group C2/c."]}, "run_times": {"this_property": ["HSE06 single point with band energies (16 atoms, 32 k-points, bands at 1 k-point): 18 s on 32 vCPUs (Intel Xeon).", "r²SCAN+rVV10 single point with independent-particle optics (16 atoms, 36 k-points, 18-point k-mesh for the optics, 161 bands, k·p interpolation between the k-points): 1.8 min on 4 vCPUs (Intel Xeon).", "r²SCAN+rVV10 single point with independent-particle optics (16 atoms, 36 k-points, 1 k-point for the optics, 27 empty bands): 49 s on 4 vCPUs (Intel Xeon).", "Together these used 20 vCPU-minutes."]}}